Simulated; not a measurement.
{"formula": "LiCl", "space_group": "Fm-3m", "property": "the gap, split-off energies, and Rashba and valley splittings of an insulator", "method": {"name": "a study of the band edges with spin–orbit coupling, starting from the crystal as relaxed in r²SCAN", "program": "dft", "settings": {"functional": "r2SCAN"}, "run_in": "r²SCAN with spin–orbit coupling", "as_run": ["The DFT code calculated the crystal again in r²SCAN with spin–orbit coupling, self-consistently and with no atom moved."], "in_general": "The DFT code finds the band edges self-consistently with spin–orbit coupling, on the ground state's structure. A Rashba or other linear coefficient is half the slope at which the spins' branches part, from where time reversal joins them. In r²SCAN, split-off energies lie typically 5% under the measurements in Carrier and Wei (arXiv:cond-mat/0403409). One giant Rashba splitting matches Sakano's photoemission (arXiv:1205.3005). The gaps are too narrow. The DFT code gives the levels and spins. Our own scripts take their differences and slopes, and take the crystal field out of a split-off energy by Hopfield's model."}, "notes": ["The DFT code calculated the crystal again in r²SCAN with spin–orbit coupling, self-consistently and with no atom moved.", "The crystal has an inversion, which with time reversal keeps every level twofold, so no band's spins are split."], "structure": {"cell": {"a": 5.113}, "sites": [["Li", "4a", 0, 0, 0], ["Cl", "4b", 0.5, 0.5, 0.5]], "relaxed_in": "r²SCAN", "starting_structure": "a measured one from the Crystallography Open Database"}, "values": {"band_gap_with_spin–orbit_coupling_in_r²SCAN_in_eV": 7.25, "split-off_energy_of_the_valence_edge_in_r²SCAN_in_eV": 0.131, "spin_splitting_at_the_valence_edge_in_r²SCAN_in_meV": 0, "linear_coefficient_of_the_valence_edge's_spin_splitting_in_r²SCAN_in_eV_Å": 0, "share_of_Rashba's_pattern_in_the_valence_edge's_spins_in_r²SCAN_in_%": 0, "share_of_the_valence_edge's_spins_on_one_axis_in_r²SCAN_in_%": null, "overall_share_of_the_valence_edge's_spins_on_one_axis_in_r²SCAN_in_%": null, "split-off_energy_of_the_conduction_edge_in_r²SCAN_in_eV": null, "spin_splitting_at_the_conduction_edge_in_r²SCAN_in_meV": 0, "linear_coefficient_of_the_conduction_edge's_spin_splitting_in_r²SCAN_in_eV_Å": 0, "share_of_Rashba's_pattern_in_the_conduction_edge's_spins_in_r²SCAN_in_%": 0, "share_of_the_conduction_edge's_spins_on_one_axis_in_r²SCAN_in_%": null, "overall_share_of_the_conduction_edge's_spins_on_one_axis_in_r²SCAN_in_%": null, "valley_splitting_of_the_valence_edge_in_r²SCAN_in_meV": 0}, "notes_on_the_results": {"notes": ["Band gap with the coupling: 7.25 eV, direct, at Γ, against 7.29 eV without it.", "Without the coupling, the valence edge at Γ is a threefold level. With it, the edge there is fourfold, counting spins, and a twofold level lies 131 meV lower, which is the split-off energy.", "Without the coupling, the conduction edge isn't a threefold level that lies clear of the other bands, so it gets no split-off energy."]}, "run_times": {"this_calculation": ["r²SCAN+SOC single point with band energies (2 atoms, 7×7×7 k-mesh, with a search for the band edges over many further k-points): 8 s on 4 vCPUs (Intel Xeon)."]}}